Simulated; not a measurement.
{"material": "amorphous Ge₂₁Se₄₂S₃₇", "family": "infrared chalcogenide glasses", "design": {"base": "Se", "second": "Ge", "second_percent": 21, "third": "S", "third_percent": 37, "fourth": null, "fourth_percent": 0}, "nominal_atomic_percent": {"Ge": 21.0, "S": 37.0, "Se": 42.0}, "method": "One cell of this glass, which learned potentials quenched from the melt and DFT then relaxed. One cell's values scatter about the glass's. The melts were cooled under a load, which was chosen to bring six trial glasses near their measured densities. So fast a quench leaves more disorder than a real glass has, and the composition may really crystallise or unmix. VASP then calculated the cells in r²SCAN+rVV10 at one k-point, without spin. A cell counts as relaxed if no force is over 0.15 eV/Å. A learned potential proposes how the ions follow a strain or a field, and directions in which it slides are pinned. That can leave one cell's modulus a fifth too high. The moduli are Voigt's averages, an upper bound. Neighbours are counted within 0.4 Å of the sum of their covalent radii but not across four-membered rings, and their means are over the atoms. The mean bond length averages each kind of bond's median. The formation energy is from the elements' crystals and molecules, whose runs had their own cutoff and k-meshes, with no correction. The electrons' responses are plain r²SCAN's. The spectrum is of independent electrons on a finer mesh, with the empty bands raised by HSE06's shift. Tauc's line is fitted where α is 100,000 to 400,000 per cm. The index is at 1550 nm, from that spectrum alone. The index leaves out the defects' absorption, below the Tauc gap or under 0.25 eV in r²SCAN. A nearly gapless cell's index can be a fifth from the others'.", "check_against_measurements": {"summary": "Against measurements on chalcogenide films and glasses, this method's mean error, and its root-mean-square error in a change, were: density 3% low and 4% (32 cases, and 1 with no value); Young's modulus 14% low and 20% (32 cases); index 7% high and 11% (18 cases); dielectric constant κ 4% high and 24% (8 cases, and 2 with no value); Tauc gap 22% low and 29% (27 cases). Over amorphous materials of all sorts, they were 1% high and 2% for 50 bond lengths, and 1% high and 13% for 53 coordination numbers. Between like materials the Tauc gap did no better than predicting no change. There were too few cases to judge dielectric constant κ. No formation energy or thermal conductivity was compared.", "properties": {"density": {"bar": "met", "least_change_taken_as_resolved": "10%"}, "Young's modulus": {"bar": "missed, with an error in a change of 20%, against a bar of 13% and 44% for predicting no change", "least_change_taken_as_resolved": "22%"}, "refractive index": {"bar": "missed, with an error in a change of 11%, against a bar of 3.5% and 22% for predicting no change", "least_change_taken_as_resolved": "13%"}, "mean bond length": {"bar": "missed, with an error in a change of 2.7% among films, against a bar of 2% and 22% for predicting no change", "least_change_taken_as_resolved": "4%"}, "mean coordination number": {"bar": "missed, with an error in a change of 13% (15% among films), against a bar of 10% and 69% for predicting no change", "least_change_taken_as_resolved": "17%"}}, "failed": {"Tauc gap, between like materials": "an error in a change of 29%, against a bar of 9% and 24% for predicting no change"}}, "atoms_in_the_cell": {"Ge": 21, "S": 37, "Se": 42}, "density_g_per_cm3": 3.32, "youngs_modulus_gpa": 11.477, "mean_coordination": 2.42, "mean_bond_length_angstrom": 2.287, "formation_energy_ev_per_atom": -0.128, "static_dielectric_constant": 6.158, "refractive_index": 2.218, "tauc_gap_ev": 2.089, "bulk_modulus_gpa": 8.558, "shear_modulus_gpa": 4.496, "electronic_dielectric_constant": 4.944, "hse06_gap_between_levels_at_gamma_ev": 2.203, "failures": [], "structure_from_the_learned_potential": {"cubic_cell_side_angstrom": 14.401, "positions_angstrom": {"Ge": [[13.102, 0.956, 1.146], [11.016, 2.539, 13.647], [3.434, 4.448, 0.045], [6.607, 12.54, 8.844], [6.219, 4.903, 2.21], [10.986, 3.174, 6.989], [6.613, 11.462, 5.372], [10.966, 10.084, 12.885], [1.477, 6.547, 13.551], [9.46, 5.546, 0.556], [6.212, 8.482, 3.785], [8.277, 4.124, 7.165], [5.343, 1.75, 1.284], [2.558, 7.268, 8.282], [10.574, 13.484, 13.769], [4.0, 13.415, 6.653], [5.173, 4.869, 8.37], [5.206, 1.391, 8.901], [8.532, 8.919, 0.754], [7.284, 14.131, 0.27], [14.118, 8.832, 13.645]], "S": [[1.916, 8.729, 13.243], [9.213, 13.406, 1.133], [4.593, 12.298, 4.816], [7.773, 11.827, 3.487], [8.288, 7.103, 13.903], [2.668, 5.058, 12.419], [2.895, 8.625, 6.471], [8.863, 6.159, 8.042], [2.154, 12.463, 13.758], [13.015, 3.002, 12.75], [1.39, 13.888, 2.546], [11.187, 2.088, 1.417], [9.563, 3.883, 5.388], [13.568, 6.066, 4.044], [5.575, 5.121, 0.078], [9.224, 5.822, 9.971], [10.073, 11.992, 12.181], [0.649, 13.032, 10.872], [13.712, 6.696, 13.029], [4.97, 13.296, 12.108], [3.146, 0.909, 9.727], [10.593, 9.802, 0.658], [10.139, 0.842, 12.477], [14.2, 0.643, 3.092], [6.869, 0.183, 9.76], [6.464, 9.267, 5.871], [1.667, 13.921, 12.428], [10.211, 8.417, 11.63], [8.515, 9.471, 8.91], [7.107, 1.932, 14.333], [13.143, 10.387, 12.42], [5.791, 3.354, 9.872], [0.912, 8.925, 5.987], [5.449, 3.01, 3.123], [8.438, 4.625, 2.314], [6.18, 4.225, 6.477], [0.168, 9.548, 7.781]], "Se": [[12.661, 12.129, 5.576], [1.65, 13.795, 6.728], [11.658, 6.102, 1.22], [9.721, 10.986, 3.999], [11.453, 5.906, 3.605], [2.859, 4.941, 7.85], [6.77, 10.198, 14.24], [12.79, 13.216, 0.16], [4.371, 11.959, 8.475], [4.675, 9.887, 2.656], [11.454, 5.073, 10.088], [7.92, 12.669, 6.899], [12.179, 5.066, 7.932], [9.289, 2.458, 8.516], [13.072, 13.99, 11.179], [3.256, 2.096, 0.235], [0.094, 4.068, 3.754], [14.373, 3.12, 5.878], [5.493, 13.848, 1.792], [0.029, 2.561, 14.386], [5.142, 1.109, 6.55], [8.481, 8.303, 3.045], [10.888, 13.818, 8.319], [5.197, 6.331, 3.823], [10.922, 13.058, 4.421], [1.409, 10.078, 2.156], [13.724, 9.103, 1.587], [2.024, 5.846, 1.35], [5.92, 7.038, 9.042], [7.069, 12.933, 12.639], [10.573, 9.434, 9.673], [1.1, 11.892, 3.573], [11.8, 11.77, 7.781], [7.307, 10.715, 10.269], [12.759, 0.618, 9.117], [0.275, 7.634, 8.913], [5.178, 8.706, 0.7], [3.833, 11.473, 12.654], [1.881, 1.381, 8.017], [12.51, 1.673, 5.947], [9.524, 4.218, 13.001], [3.963, 7.819, 10.088]]}}, "structure_relaxed_by_dft": {"cubic_cell_side_angstrom": 14.447, "positions_angstrom": {"Ge": [[13.138, 0.982, 1.119], [11.043, 2.598, 13.685], [3.444, 4.478, 0.074], [6.575, 12.587, 8.893], [6.268, 4.916, 2.218], [11.031, 3.185, 7.04], [6.659, 11.5, 5.395], [10.987, 10.153, 12.907], [1.465, 6.579, 13.618], [9.468, 5.599, 0.502], [6.253, 8.511, 3.795], [8.329, 4.151, 7.212], [5.371, 1.765, 1.265], [2.608, 7.315, 8.307], [10.622, 13.543, 13.817], [4.028, 13.474, 6.643], [5.211, 4.893, 8.402], [5.197, 1.381, 8.95], [8.491, 9.003, 0.698], [7.317, 14.195, 0.229], [14.133, 8.869, 13.694]], "S": [[1.891, 8.773, 13.312], [9.251, 13.488, 1.13], [4.627, 12.327, 4.821], [7.819, 11.933, 3.522], [8.293, 7.16, 13.901], [2.67, 5.085, 12.492], [2.911, 8.754, 6.555], [8.889, 6.182, 8.139], [2.302, 12.461, 13.807], [13.015, 3.129, 12.771], [1.368, 13.924, 2.367], [11.233, 2.131, 1.41], [9.621, 3.915, 5.417], [13.453, 6.092, 4.117], [5.601, 5.122, 0.081], [9.23, 5.766, 10.051], [10.186, 12.09, 12.165], [0.682, 13.049, 11.012], [13.741, 6.73, 13.075], [5.122, 12.985, 11.967], [3.105, 0.904, 9.725], [10.563, 9.894, 0.628], [10.217, 0.867, 12.516], [14.347, 0.73, 3.015], [6.844, 0.168, 9.863], [6.515, 9.293, 5.889], [1.884, 13.9, 12.452], [10.232, 8.481, 11.642], [8.46, 9.514, 8.947], [7.091, 1.945, 14.295], [13.184, 10.467, 12.5], [5.797, 3.343, 9.899], [0.924, 8.929, 6.016], [5.515, 3.01, 3.121], [8.495, 4.66, 2.286], [6.233, 4.252, 6.508], [0.077, 9.457, 7.775]], "Se": [[12.735, 12.255, 5.605], [1.673, 13.833, 6.689], [11.664, 6.166, 1.154], [9.803, 11.136, 3.975], [11.366, 5.965, 3.54], [2.915, 4.991, 7.82], [6.639, 10.21, 14.262], [12.822, 13.248, 0.216], [4.329, 12.043, 8.502], [4.645, 9.831, 2.674], [11.47, 5.033, 10.16], [7.923, 12.708, 6.968], [12.185, 5.108, 8.003], [9.322, 2.46, 8.557], [13.199, 14.102, 11.375], [3.258, 2.128, 0.261], [14.403, 4.099, 3.814], [14.377, 3.121, 5.929], [5.524, 13.903, 1.746], [0.042, 2.472, 14.291], [5.192, 1.11, 6.592], [8.503, 8.403, 3.0], [10.982, 13.782, 8.502], [5.284, 6.339, 3.852], [10.97, 13.201, 4.486], [1.355, 10.067, 2.223], [13.738, 9.084, 1.604], [2.031, 5.882, 1.379], [6.005, 7.039, 9.116], [7.204, 12.853, 12.732], [10.545, 9.503, 9.685], [1.027, 11.972, 3.495], [11.891, 11.782, 7.801], [7.218, 10.717, 10.284], [12.807, 0.618, 9.283], [0.318, 7.549, 8.926], [5.148, 8.611, 0.737], [3.92, 11.307, 12.715], [1.904, 1.384, 7.971], [12.554, 1.634, 6.051], [9.502, 4.232, 13.016], [4.02, 7.852, 10.111]]}}, "run_times": ["melt and quench on a learned NEP in LAMMPS, and an anneal on PET-MAD-S 1.6, 6 runs (100 atoms): 979 to 1,046 s each on 4 vCPUs (AMD EPYC).", "r²SCAN+rVV10 relaxation in VASP, 6 runs (100 atoms): 291 to 3,362 s each on 16 vCPUs (AMD EPYC, Intel Xeon).", "r²SCAN response to a field in VASP, 4 runs (100 atoms): 950 to 3,605 s each on 16 vCPUs (AMD EPYC, Intel Xeon).", "r²SCAN+rVV10 force constants in VASP, 4 runs (100 atoms): 638 to 1,057 s each on 16 vCPUs (AMD EPYC).", "r²SCAN+rVV10 elastic constants in VASP, 6 runs (100 atoms): 756 to 1,438 s each on 16 vCPUs (AMD EPYC, Intel Xeon).", "HSE06 levels in VASP, 4 runs (100 atoms): 134 to 178 s each on 16 vCPUs (Intel Xeon).", "r²SCAN optical spectrum in VASP, 4 runs (100 atoms): 353 to 997 s each on 16 vCPUs (AMD EPYC, Intel Xeon)."]}